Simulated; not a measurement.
{"formula": "La2O2Se", "space_group": "P-3m1", "property": "Seebeck coefficient against doping and temperature", "of": {"carriers": "holes"}, "method": {"name": "Boltzmann equation at a constant relaxation time, on HSE06's bands with spin–orbit coupling, as our own script fitted them to its levels and r²SCAN's", "program": "The DFT code and BoltzTraP2 26.3.1"}, "notes": ["BoltzTraP2 interpolated the bands from 117 k-points that symmetry leaves distinct, and misses further points near the edges by about 1 meV.", "Each mass is that of one parabolic band with as many holes and the same conductivity or Seebeck coefficient.", "The values without an axis are for grains of all orientations side by side.", "While one sign of carrier conducts, the coefficient depends on how the relaxation time changes with energy, and not on its length. The second set of values has scattering in proportion to the density of states, which in doped crystals missed measurements by more, nearly always falling short, and sometimes had the wrong sign.", "Doping only moves the Fermi level in the static crystal's bands, which is crude at 10²¹ per cm³. Phonon drag and polarons are left out, and whether the crystal can be so doped or so heated isn't calculated.", "The remaining notes are on the crystal's structure and ground state.", "The gap in r²SCAN is typically 20 to 30% too narrow, by our tests."], "caution": "Some of these results are doubtful; see the notes after them.", "structure": {"cell": {"a": 4.093, "c": 7.172}, "sites": [["La", "2d", "1/3", "2/3", 0.2885], ["O", "2d", "1/3", "2/3", 0.6236], ["Se", "1a", 0, 0, 0]], "relaxed_in": "r²SCAN", "starting_structure": "a measured one from the Crystallography Open Database"}, "values": {"net_doping_per_cm3": [1e+18, 1e+19, 1e+20, 1e+21], "seebeck_coefficient_microvolt_per_K": {"300 K": [503, 308, 137, 38], "600 K": [604, 407, 219, 82], "900 K": [667, 469, 276, 120]}, "seebeck_coefficient_with_scattering_by_density_of_states_microvolt_per_K": {"300 K": [438, 245, 82, 7], "600 K": [536, 339, 155, 30], "900 K": [595, 397, 206, 56]}, "seebeck_coefficient_by_axis_microvolt_per_K": {"a": {"300 K": [505, 310, 139, 39], "600 K": [607, 410, 222, 83], "900 K": [670, 472, 279, 121]}, "c": {"300 K": [484, 289, 113, 28], "600 K": [571, 374, 184, 61], "900 K": [630, 432, 240, 97]}}, "conductivity_over_relaxation_time_1e18_per_ohm_m_s": {"300 K": [0.029, 0.29, 2.7, 19], "600 K": [0.025, 0.25, 2.4, 18], "900 K": [0.022, 0.22, 2.1, 17]}, "conductivity_over_relaxation_time_by_axis_1e18_per_ohm_m_s": {"a": {"300 K": [0.04, 0.39, 3.7, 26], "600 K": [0.035, 0.35, 3.3, 26], "900 K": [0.031, 0.31, 3.0, 25]}, "c": {"300 K": [0.0091, 0.089, 0.74, 2.8], "600 K": [0.0063, 0.062, 0.55, 2.8], "900 K": [0.0046, 0.046, 0.43, 2.6]}}, "fermi_level_below_the_valence_band_top_eV": {"300 K": [-0.09, -0.02, 0.06, 0.26], "600 K": [-0.23, -0.11, 0.02, 0.24], "900 K": [-0.41, -0.23, -0.04, 0.22]}, "conductivity_mass_in_electron_masses": {"300 K": [0.96, 0.97, 1.0, 1.5], "600 K": [1.1, 1.1, 1.2, 1.5], "900 K": [1.3, 1.3, 1.3, 1.6]}, "seebeck_mass_in_electron_masses": {"300 K": [1.1, 1.1, 1.2, 1.3], "600 K": [1.2, 1.2, 1.2, 1.4], "900 K": [1.3, 1.3, 1.3, 1.5]}, "highest_power_factor_over_relaxation_time_1e10_W_per_m_K2_s": {"300 K": 5.1, "600 K": 13, "900 K": 25}, "doping_at_that_power_factor_per_cm3": {"300 K": 1e+20, "600 K": 3e+20, "900 K": 1e+21}, "seebeck_coefficient_at_that_power_factor_microvolt_per_K": {"300 K": 121, "600 K": 143, "900 K": 120}, "gap_of_these_bands_eV": 3.24}, "ground_state": {"method": "r²SCAN", "program": "dft", "energy_above_hull_meV_per_atom": 0, "magnetic_order": "none"}, "notes_on_the_results": {"notes": ["The bands are r²SCAN's, corrected by a fit to HSE06's own levels at 59 k-points. Near the edges the fit misses a point that is left out of it by about 4 meV, on average.", "The bands have a gap of 3.24 eV, against a gap of 2.64 eV in r²SCAN with spin–orbit coupling. HSE06 places f bands only roughly, so these results would be unreliable if the narrow f bands of La lay near a band edge, which this calculation doesn't tell.", "Within 0.3 eV of their top, the valence bands have maxima at A (one valley) and at A (one valley, 0.28 eV lower). Valleys with a barrier of under 15 meV between them count as one.", "The highest power factor is sought among the dopings of 10¹⁷ to 10²¹ per cm³ that give the coefficient the carriers' own sign, and leave the Fermi level within 0.5 eV of the gap. At 900 K it is still rising at one of those limits."], "on_the_method": {"known_error": "In our only tests with gaps over 1 eV in r²SCAN, on three oxides and TiCoSb, whose gaps reach 2.2 eV, it fell short of all 14 measured coefficients, typically by a third."}}, "run_times": {"this_property": ["r²SCAN+SOC single point with band energies, 2 runs (5 atoms, 144 k-points): 8 s (bands at 54 k-points) and 8 s (bands at 92 k-points) on 16 vCPUs (AMD EPYC).", "r²SCAN+SOC single point with band energies, 3 runs (5 atoms, 144 k-points): from 11 s (bands at 4 k-points) to 13 s (bands at 12 k-points) on 4 vCPUs (AMD EPYC), summing to 36 s.", "Gaussian-process model of a hybrid's correction to the bands, 3 runs: 1 to 2 s each on 4 vCPUs, summing to 4 s.", "HSE06+SOC single point with band energies, 2 runs (5 atoms, 75 k-points, light settings): 51 s (bands at 27 k-points) and 52 s (bands at 20 k-points) on 16 vCPUs (AMD EPYC).", "BoltzTraP2, band interpolation and Boltzmann transport (5 atoms, 5 bands, 117 irreducible k-points): 5 s on 4 vCPUs (Intel Xeon).", "BoltzTraP2, band interpolation and search for valleys (5 atoms, 5 bands, 117 irreducible k-points): 2 s on 4 vCPUs (Intel Xeon).", "Together these used 35 vCPU-minutes."]}}